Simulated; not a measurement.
{"formula": "NaAlAsH", "space_group": "P6_3mc", "property": "spin–orbit splittings at the band edges", "method": {"name": "r²SCAN with spin–orbit coupling", "program": "dft", "known_error": "In our tests on 11 semiconductors with no atom heavier than tellurium, r²SCAN's split-off energies were typically 5% under the measured ones (in Carrier and Wei, arXiv:cond-mat/0403409), while its gaps are usually too narrow, and its spin splittings have had only one test against measurement (Sakano et al., arXiv:1205.3005)."}, "notes": ["The bands, and so the gap, were made self-consistent with spin–orbit coupling, with no atom moved.", "The remaining notes are on the crystal's structure and ground state.", "The gap in r²SCAN is typically 20 to 30% too narrow, by our tests."], "structure": {"cell": {"a": 3.984, "c": 10.814}, "sites": [["Na", "2b", "1/3", "2/3", 0], ["Al", "2a", 0, 0, 0.2312], ["As", "2b", "1/3", "2/3", 0.3082], ["H", "2a", 0, 0, 0.0779]], "relaxed_in": "r²SCAN", "starting_structure": "a calculated one from the Alexandria database"}, "values": {"r²SCAN_gap_without_the_coupling_eV": 2.49, "r²SCAN_gap_with_the_coupling_eV": 2.4, "valence_top_at": "Γ", "conduction_bottom_at": "M", "valence_spin_splitting_meV": 0, "valence_spin_splitting_coefficient_α_eV_Å": "under 0.05", "conduction_spin_splitting_meV": 0, "conduction_spin_splitting_coefficient_α_eV_Å": 0.08}, "ground_state": {"method": "r²SCAN", "program": "dft", "energy_above_hull_meV_per_atom": 0, "magnetic_order": "none"}, "notes_on_the_results": {"notes": ["Without the coupling, neither edge is a threefold level that lies clear of the other bands, so no split-off energy is given.", "Spins at the valence edge: the band's two branches lie within 1 meV of each other. Near Γ they have no splitting that is linear in k, or one with a coefficient under 0.05 eV Å.", "Spins at the conduction edge: the band's two branches lie within 1 meV of each other. Near M they part by 2αk, with a linear coefficient α of 0.08 eV Å along [0 1 0], under 0.05 along [2 1 0], and next to nothing at right angles to both. The spins keep mostly to one axis, along [2 1 0]. Their component along it makes up 91% of their squared length, with each direction of k weighted by its splitting squared. The points that are equivalent to it, or nearly, have other axes, and over them all the share is 50%. Rashba's pattern makes up 79% of the spins' squared length, with the same weights."]}, "run_times": {"this_property": ["r²SCAN+SOC single point with band energies (8 atoms, 108 k-points, with a search for the band edges over many further k-points): 10 s on 16 vCPUs (Intel Xeon)."]}}